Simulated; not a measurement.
{"formula": "Ca2SnBr6", "space_group": "R-3m", "property": "relaxed structure and formation energy", "method": {"name": "r²SCAN+rVV10", "program": "dft", "known_error": "On layered crystals in our tests, it missed measured formation enthalpies by 0.08 eV per atom and volumes by 1.9% on average. Its competing phases and elements may have used any of our builds. Put on one zero, their energies agreed within 0.13 meV per atom in nine of ten, but about one magnetic run in fifty ended in another state."}, "notes": ["A learned potential took the relaxation's first steps, and DFT finished it. No distortion of lower symmetry was looked for, except any that an order of spins or orbitals brings, so the crystal may be unstable against one.", "The values with spin–orbit coupling rest on a further run, with no atom moved. All the others leave it out.", "The hull is built from a list of measured and predicted phases of these elements, in the same method. Most of those were relaxed by a learned potential and then loosely by DFT, which in a few left the potential's cell as it was.", "A label such as Br1 counts that element's sites, in the structure's order.", "Through its 6 Br, Ca shares edges with 6 Ca. Through its 6 Br, Sn shares edges with 6 Sn.", "The formation energy is relative to fcc Ca, grey Sn and solid Br₂.", "The gap of a halide in r²SCAN+rVV10 is typically 25 to 35% too narrow, by our tests."], "structure": {"cell": {"a": 4.246, "c": 56.583}, "sites": [["Ca", "6c", 0, 0, 0.445], ["Sn", "3a", 0, 0, 0], ["Br", "6c", 0, 0, 0.0843], ["Br", "6c", 0, 0, 0.1943], ["Br", "6c", 0, 0, 0.3032]], "relaxed_in": "r²SCAN+rVV10", "before_relaxation": {"source": "a calculated one, made by putting other elements into a structure from the Materials Project or the Crystallography Open Database and relaxing it with the learned potential PET-OMat", "space_group": "R-3m", "cell": {"a": 4.316, "c": 61.911}, "sites": [["Ca", "6c", 0, 0, 0.4444], ["Sn", "3a", 0, 0, 0], ["Br", "6c", 0, 0, 0.0861], ["Br", "6c", 0, 0, 0.1972], ["Br", "6c", 0, 0, 0.3059]]}}, "values": {"formation_energy_eV_per_atom": -1.791, "energy_above_hull_meV_per_atom": 19, "cohesive_energy_eV_per_atom": 3.66, "band_gap_eV": 2.55, "gap_is_direct": false, "least_direct_gap_eV": 2.77, "density_g_per_cm3": 3.83, "volume_Å3_per_atom": 32.71, "magnetic_order": "none", "formation_energy_with_spin_orbit_eV_per_atom": -1.784, "band_gap_with_spin_orbit_eV": 2.48, "least_direct_gap_with_spin_orbit_eV": 2.69, "dimensions_of_bonding": 2, "is_polar": false, "nearest_neighbours_Å": {"Ca–Br": 2.9, "Sn–Br": 2.99}, "neighbours": {"Ca": "6 Br at 2.90 Å [CaBr₆ octahedron, angles 86 to 94°]", "Sn": "6 Br at 2.99 Å [SnBr₆ octahedron]", "Br1": "3 Ca at 2.90 Å", "Br2": "3 Ca at 2.90 Å", "Br3": "3 Sn at 2.99 Å"}, "lowest_mixture_of_other_formulas": [{"formula": "CaBr2", "space_group": "R-3m", "share_of_atoms": 0.667, "formation_energy_eV_per_atom": -2.298, "structure_is_from": "Alexandria"}, {"formula": "SnBr2", "space_group": "Pnma", "share_of_atoms": 0.333, "formation_energy_eV_per_atom": -0.832, "structure_is_from": "the Materials Project"}], "energy_above_that_mixture_meV_per_atom": 19}, "notes_on_the_results": {"notes": ["The strongest bonds, judged by their lengths, form layers, and the shortest contact between those is Br–Br at 3.93 Å.", "The CaBr₂ in the mixture lies 7 meV per atom below a measured form, which is in space group Pnnm (COD 4031227).", "Another structure of this formula, one from Alexandria in space group P-31m, lies 4 meV per atom below the crystal, which counts as a tie, and has nearly the same volume.", "No moments survive from a start with parallel spins.", "The band gap is indirect, from a point near k = (0.32, 0.32, 0) to the zone-boundary point k = (0, 0, 1.5). The least direct gap lies at the zone-boundary point k = (0, 0, 1.5). Here k is in the reciprocal axes of the conventional cell."]}, "run_times": {"relaxation_and_ground_state": ["The learned potential PET-MAD, first guess at the structure, which DFT may not use (9 atoms): 11 s on 4 vCPUs (Intel Xeon).", "r²SCAN+rVV10 single point, 2 runs (9 atoms): 6 s (49 k-points, spin-polarised) and 12 s (25 k-points) on 4 vCPUs (AMD EPYC).", "r²SCAN+rVV10 relaxation (9 atoms, 49 k-points, 6 steps): 7 s on 4 vCPUs (AMD EPYC).", "r²SCAN+rVV10 relaxation (9 atoms, 169 k-points, 2 steps): 4 s on 16 vCPUs (AMD EPYC).", "r²SCAN+rVV10 single point with band energies, 3 runs (9 atoms, 49 k-points): from 6 s (bands at 19 k-points) to 7 s (bands at 29 k-points) on 4 vCPUs, summing to 19 s.", "r²SCAN+rVV10+SOC single point with band energies (9 atoms, 25 k-points, bands at 10 k-points): 16 s on 4 vCPUs (Intel Xeon Platinum 8488C).", "Together these used 5.8 vCPU-minutes."]}}